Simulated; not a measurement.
{"formula": "Tl2Pt5S6", "space_group": "P2_1/c", "property": "electric field gradients and quadrupole couplings", "method": {"name": "r²SCAN", "program": "dft", "known_error": "In our tests on 74 crystals, 83 quadrupole couplings of various elements lay typically 10% from the measured ones, and within 25% four times in five, though small ones can be far off."}, "notes": ["The gradients are for atoms at rest. Vzz is the tensor's principal value of largest size. A coupling is the size of eQVzz/h, for the isotope's tabulated quadrupole moment Q (Stone, IAEA, INDC(NDS)-0833, 2021). A site's number counts its element's sites in the structure's order.", "Spin–orbit coupling is left out, which can move the gradients at and beside Tl and Pt. In our tests it moved some heavy elements' by next to nothing, and Bi's in Bi₂Se₃ by over half.", "We haven't compared a gradient at Tl with measurement, so the known error doesn't cover it.", "The remaining notes are on the crystal's structure and ground state.", "With spin–orbit coupling a gap in r²SCAN is usually too narrow, so it needn't be nearer the real one than the gap without."], "caution": "Some of these results are doubtful; see the notes after them.", "structure": {"cell": {"a": 7.013, "b": 7.011, "c": 12.404, "beta": 116.4}, "sites": [["Tl", "4e", 0.3375, 0.2098, 0.4548], ["Pt", "2a", 0, 0, 0], ["Pt", "4e", 0.0007, 0.5731, 0.7674], ["Pt", "4e", 0.4997, 0.1868, 0.2551], ["S", "4e", 0.1545, 0.6572, 0.388], ["S", "4e", 0.2559, 0.0602, 0.6645], ["S", "4e", 0.2575, 0.5663, 0.6932]], "relaxed_in": "r²SCAN", "starting_structure": "a calculated one from the Materials Project"}, "values": {"sites": {"Tl": {"Vzz_1e21_V_per_m2": 11.2, "asymmetry": 0.75}, "Pt1": {"Vzz_1e21_V_per_m2": null}, "Pt2": {"Vzz_1e21_V_per_m2": null}, "Pt3": {"Vzz_1e21_V_per_m2": null}, "S1": {"Vzz_1e21_V_per_m2": -8.96, "asymmetry": 0.44, "Vzz_axis": "at 65° to its shortest bond (to Pt)", "isotope": "33S", "quadrupole_coupling_size_MHz": 15.0, "highest_NQR_line_MHz": 7.76}, "S2": {"Vzz_1e21_V_per_m2": -8.04, "asymmetry": 0.54, "Vzz_axis": "at 72° to its shortest bond (to Pt)", "isotope": "33S", "quadrupole_coupling_size_MHz": 13.5, "highest_NQR_line_MHz": 7.06}, "S3": {"Vzz_1e21_V_per_m2": 3.15, "asymmetry": 0.38, "Vzz_axis": "at 45° to its shortest bond (to Pt)", "isotope": "33S", "quadrupole_coupling_size_MHz": 5.29, "highest_NQR_line_MHz": 2.71}}}, "ground_state": {"method": "r²SCAN", "program": "dft", "energy_above_hull_meV_per_atom": 0, "magnetic_order": "none"}, "notes_on_the_results": {"notes": ["In 10²¹ V/m², Vzz comes out as +19.6 (asymmetry 0.26) at Pt1, +17.8 (asymmetry 0.17) at Pt2 and +20.7 (asymmetry 0.62) at Pt3. That isn't given as a value, since it's what is left of large parts that cancel, on which our codes have disagreed.", "By Löwdin's projections, S1's p orbital along the axis of Vzz holds 1.62 electrons, and the two across it 1.43 each on average; S2's p orbital along the axis of Vzz holds 1.61 electrons, and the two across it 1.42 each on average; S3's p orbital along the axis of Vzz holds 1.41 electrons, and the two across it 1.50 each on average. These counts move charge from anions to cations, so they compare only between sites with like neighbours, and to about 0.03 electron. In our tests an imbalance of under 0.2 electron followed the gradient poorly.", "The remaining notes are on the crystal's structure and ground state.", "The ground state's band edges weren't searched for again with spin–orbit coupling, so its gap with that may be too wide.", "Without spin–orbit coupling, a narrow gap in r²SCAN of a compound of Sb, Te, Hg or Tl can be too wide as well as too narrow."]}, "run_times": {"this_property": ["r²SCAN single point with electric field gradients (26 atoms, 90 k-points): 15 s on 16 vCPUs (AMD EPYC).", "r²SCAN single point (26 atoms, 90 k-points): 35 s on 16 vCPUs (AMD EPYC).", "Together these used 13 vCPU-minutes."]}}